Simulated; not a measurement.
{"title": "HF breaking the last Si–Ge back bond of (*Ge)SiI₃, with H₂O as the proton's relay, on Ge(111), with one H on each top Ge atom", "sort": "cleavage of the last back bond", "process": "chemical etching, by neutral molecules or atoms in a vacuum, with no ions, light or solvent", "equation": "(*Ge)SiI₃ + HF(g) + H₂O(g) → *GeH + H₂O(g) + SiI₃F(g)", "notation": "A star marks an atom that is bound to the rest of the solid, a dot a dangling bond, and (g) one molecule or atom in the gas.", "surface": "Ge(111), with one H on each top Ge atom. In place of one H, a further Si atom with I, I and I was bound to the surface.", "molecules": ["HF, hydrogen fluoride", "H₂O, water"], "series": [{"series": "A molecule breaks one of a surface atom's bonds (the etchant: HF; the surface: Ge(111), with one H on each top Ge atom; the site: 1; the bond: to *Ge (a back bond); the atom's end groups: I₃; the atom's bonds to the solid: 1; the added atom: Si)", "what_changes": "the proton's relay", "here": "H₂O"}, {"series": "A molecule breaks one of a surface atom's bonds (the etchant: HF; the proton's relay: H₂O; the surface: Ge(111), with one H on each top Ge atom; the site: 1; the bond: to *Ge (a back bond); the atom's bonds to the solid: 1; the added atom: Si)", "what_changes": "the atom's end groups", "here": "I₃"}], "method": {"slab": "The slab was cut from the bulk crystal, with 3 bilayers and an H-capped back. The lowest bilayer and its H are held. For this record DFT relaxed all but the 27 held atoms of the slab's 75 (Ge₅₄SiH₁₇I₃), in a periodic cell of 12.00 by 12.00 Å at 120° (1.25 nm²) that is 27.5 Å high. The cell's sides and the held atoms' places were set beforehand, with our DFT code, another plane-wave PAW code.", "dft": "Plane-wave PAW DFT in VASP 6.6.1, with a cutoff of 500 eV, a 2×2 mesh of k-points shifted from Γ by 0.5 and 0.5 of a step, Gaussian smearing of 0.01 eV and a dipole correction. Each gas is one molecule in a box, at the same cutoff. The PAW datasets are VASP's F_GW_new, Ge_GW, Ge_d, H_GW, I, O_GW_new and Si, whose projectors are applied in real space on slabs. Of an element's two, the one with the d shell as valence is for its atoms in the bonds that the search named, those that leave, those bound to N, O or F before the step, and a gas's. Structures were converged on r²SCAN+rVV10's own forces, to 0.045 eV/Å unless a doubt says otherwise, by our optimiser, in which a learned potential only chooses the next point. Each energy is then a single point from a fresh start, with its total moment held at a whole number. Where a closed shell on a slab had orbitals that polarise easily, or a narrow gap, a start with opposed moments was tried too, and a triplet if that won, if the gap was narrow or, in r²SCAN+rVV10, if one atom had filled and empty levels close together. A molecule with a small gap was tried at other total moments. Other methods began from r²SCAN+rVV10's moments, and on a slab kept an open shell's total. The lowest state is given, and that search can miss a lower one. The values in HSE06-D3(BJ), rev-vdW-DF2 and RPBE are such single points on r²SCAN+rVV10's structures, and not those methods' own minima or saddles. RPBE has no dispersion term, so can put a state that dispersion binds, as it does a large adsorbed molecule, far too high. Short launches in RPBE start each run, seed its spins, and print the charges of r²SCAN+rVV10's orbitals, which they then hold still. Their energies and forces, of which VASP can warn, aren't used. HSE06's exact exchange is on VASP's coarser grid (PRECFOCK = Fast), which by an estimate puts about 1% of such cases off by 0.02 to 0.05 eV, or over 10% of a small value.", "search": "Paths were searched with the potential PET-MAD (PET-MAD-S 1.6, learned from r²SCAN without spin), with D3(BJ) added. From 1 choice of reacting atoms it relaxed 179 poses with the bonds half made, tried to climb from 26 of them to saddles, and drove the bonds from 16 other starts, and found 26 paths, repeats included. 2 of the lowest paths were then tried in DFT. The record gives one that runs downhill from the gas if there is one, and otherwise the lowest, preferring those without side reactions. Each saddle has a negative curvature in DFT, and was followed down on both sides. A lower path, or another reaction altogether, may exist. Any barrier between the gas and the path's start wasn't searched for in DFT. Beside those counts, a second search from 40 new starts, with another learned potential, offered DFT one further path. The path that is given came from it. The lowest product was also sought by a second search, from new starts.", "clusters": "A value “on a cluster” is the slab's in HSE06-D3(BJ), plus the named method's less HSE06-D3(BJ)'s on H12FGe4I3OSi, which is cut from each structure around the reacting atoms, with H on its 9 cut bonds. A gas is its own cluster. Those runs are PySCF's, all-electron and scalar-relativistic (X2C), with density fitting and no counterpoise correction. The functionals are in x2c-TZVPPall with added diffuse functions, and the VV10 and rVV10 terms are evaluated on densities that were converged without them. Whatever the cluster leaves out, such as most of a molecule's binding by dispersion, stays the hybrid's. As a test of the cut, the change from r²SCAN+rVV10 to HSE06-D3(BJ) in the reaction energy differs by 0.31 eV between cluster and slab, or 46% of that value. In six steps of deposition, ωB97M-V's values on a cluster lay a mean 0.07 eV (6%) from its values on the whole slab in our DFT code, mostly binding more, and 0.19 eV (25%) for one adsorption.", "zero_point_terms": "They are harmonic, from the vibrations of 13 atoms at and around the reacting bonds, with all the others held. DFT's are from central differences of 0.03 Å, which soften the turning of an X–H, so that a free H₂'s or HF's reads up to about 200i cm⁻¹. "}, "known_errors": ["Where 17 saddles from the same search were set against experiments, mostly for small molecules on silicon and metals, r²SCAN+rVV10's energy from the gas was off by 0.38 eV on average (70% of their mean size), and too low in 16. Against seven measured activation energies of eliminations from silanes, halodisilanes and germanes in the gas, r²SCAN+rVV10 with zero-point terms was off by 0.18 eV on average (8%), and missed our mark on the changes between like reactions (0.28 eV off, or about 100% of their mean size). On those molecules ωB97M-V (7%) and CCSD(T) (5%) met our marks. The highest step of one atom's removal didn't predict the measured activation energies of eight whole etches of Si and SiO₂, and missed our mark. Three of those, all by halogens or their atoms, had a stage for which no path to a stable product was found, and the other five were off by 0.8 eV on average (about 80%). These checks, and any counts of repeated searches, are from calculations in our DFT code, another code. The quickest 26 of 28 steps that were searched afresh in both codes had the same sort of outcome, though in one a search found only a part of the path. Their r²SCAN+rVV10 barriers and other energies differed by a mean 0.018 eV (under 2%), and by at most 0.05 eV but for two reaction energies (0.13 and 0.28 eV), whose searches probably found different products. The other 2 weren't compared.", "In a random 44 steps with a whole barrier, a harder search from another seed moved that by a mean 0.04 eV (3%), and lowered no highest saddle by over 0.05 eV, but in two it found only a barrier 0.3 or 0.5 eV (5 or 48%) higher. Of eight with a partial or stray path, it lowered one by 1.05 eV (75% of those barriers' mean). Of 11 with no barrier, it gave a saddle in one. ", "Energies are electronic ones, extrapolated to no smearing, with no zero-point, thermal or entropy terms and no spin–orbit coupling. They hold for this slab and coverage, and the slab's size wasn't varied for this case."], "doubts": ["Some of these results are doubtful; see the notes after them."], "reacting_bonds": {"mechanism_searched": "The reacting Si atom gains F, and the Ge atom from which it parts gains H. The proton goes by way of H₂O, which takes it and gives up one of its own.", "site_and_mechanism": "by a relay", "bonds_to_form": ["Si72–F76", "O78–H77", "Ge46–H79"], "bonds_to_break": ["F76–H77", "O78–H79", "Si72–Ge46"]}, "outcome": "One saddle was found on the path.", "values": [{"quantity": "barrier, for a part of the step", "definition": "The energy of the saddle less that of the adsorbed complex. The path itself starts 0.24 eV above the latter, and no barrier between those two was calculated.", "eV": {"r²SCAN+rVV10": 1.68, "HSE06-D3(BJ)": 2.02, "rev-vdW-DF2": 1.6, "RPBE": 1.65, "ωB97M-V on a cluster": 2.02}, "agreement": "The slab's 3 methods with dispersion span 0.42 eV, or 25% of r²SCAN+rVV10's value.", "zero_point_term_to_add_eV": {"r²SCAN+rVV10": -0.02}}, {"quantity": "saddle's energy from the gas, for a part of the step", "definition": "The energy of the saddle less that of the reactants apart. It's negative where the saddle lies below the gas's level.", "eV": {"r²SCAN+rVV10": 0.83, "HSE06-D3(BJ)": 1.23, "rev-vdW-DF2": 0.82, "RPBE": 1.38, "ωB97M-V on a cluster": 1.28}, "agreement": "The slab's 3 methods with dispersion agree on the sign, and span 0.41 eV, or 49% of r²SCAN+rVV10's value. RPBE, without dispersion, has the same sign as r²SCAN+rVV10.", "zero_point_term_to_add_eV": {"r²SCAN+rVV10": 0.13}}, {"quantity": "reverse barrier, for a part of the step", "definition": "The energy of the saddle less that of the path's end.", "eV": {"r²SCAN+rVV10": 2.03, "HSE06-D3(BJ)": 2.04, "rev-vdW-DF2": 1.78, "RPBE": 2.36, "ωB97M-V on a cluster": 2.35}, "agreement": "The slab's 3 methods with dispersion span 0.26 eV, or 13% of r²SCAN+rVV10's value.", "zero_point_term_to_add_eV": {"r²SCAN+rVV10": 0.08}}, {"quantity": "adsorption energy", "definition": "The energy of the adsorbed complex less that of the reactants apart. It's negative where the gas binds, before it reacts. Only places near the reacting sites were searched.", "eV": {"r²SCAN+rVV10": -0.85, "HSE06-D3(BJ)": -0.79, "rev-vdW-DF2": -0.79, "RPBE": -0.27, "ωB97M-V on a cluster": -0.73}, "agreement": "The slab's 3 methods with dispersion agree on the sign, and span 0.06 eV, or 7% of r²SCAN+rVV10's value. RPBE, without dispersion, has the same sign as r²SCAN+rVV10.", "zero_point_term_to_add_eV": {"r²SCAN+rVV10": 0.15}}, {"quantity": "reaction energy", "definition": "The energy of the products apart less that of the reactants apart. It's negative where the step releases energy. The surface after was relaxed from this path's end, and may not be in its lowest form.", "eV": {"r²SCAN+rVV10": -0.67, "HSE06-D3(BJ)": -0.05, "rev-vdW-DF2": -0.42, "RPBE": -1.33, "ωB97M-V on a cluster": -0.38}, "agreement": "The slab's 3 methods with dispersion agree on the sign, and span 0.62 eV, or 93% of r²SCAN+rVV10's value. RPBE, without dispersion, has the same sign as r²SCAN+rVV10.", "zero_point_term_to_add_eV": {"r²SCAN+rVV10": 0.01}}, {"quantity": "reaction energy before anything leaves", "definition": "The energy of the path's end less that of the reactants apart.", "eV": {"r²SCAN+rVV10": -1.2, "HSE06-D3(BJ)": -0.81, "rev-vdW-DF2": -0.97, "RPBE": -0.98, "ωB97M-V on a cluster": -1.07}, "agreement": "The slab's 3 methods with dispersion agree on the sign, and span 0.39 eV, or 32% of r²SCAN+rVV10's value. RPBE, without dispersion, has the same sign as r²SCAN+rVV10.", "zero_point_term_to_add_eV": {"r²SCAN+rVV10": 0.05}}, {"quantity": "desorption energy of what leaves", "definition": "The energy of the products apart less that of the path's end. It includes the surface's relaxation afterwards, and no barrier to it was searched for.", "eV": {"r²SCAN+rVV10": 0.53, "HSE06-D3(BJ)": 0.76, "rev-vdW-DF2": 0.54, "RPBE": -0.34, "ωB97M-V on a cluster": 0.69}, "agreement": "The slab's 3 methods with dispersion agree on the sign, and span 0.23 eV, or 43% of r²SCAN+rVV10's value. RPBE, without dispersion, has the opposite sign to r²SCAN+rVV10.", "zero_point_term_to_add_eV": {"r²SCAN+rVV10": -0.04}}], "notes": ["Where two minima follow each other on the path, the saddle between them wasn't located. They can differ in conformation or in bonding.", "A separate search over sites and conformers found no product of this equation alone that lies more than 0.05 eV below this path's.", "No rate is given, since the barrier or the vibrations that were calculated don't support one."], "states": {"about": "All of these are r²SCAN+rVV10's, unless a key names another method. An atom's number is its place in the cell, and a bonded neighbour is any atom within about 1.3 times the sum of the covalent radii, which at a saddle can be a mere contact. Energies count from the surface before the step, with any arriving gas far away. An imaginary wavenumber is from DFT's curvature along a direction that the optimiser's model gave, so its size is roughly a lower limit. Stiff vibrations are the harmonic ones above 1300 cm⁻¹, of the atoms around the reacting bonds alone. A slab's gap and edges are those of the whole thin slab at its k-points, surface states and underside included, so they aren't the material's own. Those points omit Γ, so they can overstate even the slab's gap, and serve only to compare states. Where a molecule has no bound empty level, its LUMO is a state of its box. The dipole is the whole cell's, and is positive where its positive end is on top. Bader's charges are left out where their basins were doubtful, and on a slab with covalent bonds between like atoms, where their signs can mislead. Hirshfeld's are on another scale, and are usually several times smaller. ", "in_order": [{"state": "the surface before the step", "is": "a minimum", "lengths_Å": {"Si72–Ge46": 2.42}, "bonded_neighbours_Å": {"Ge46": "Si72 2.42, Ge40 2.46, Ge39 2.46, Ge37 2.46", "Si72": "Ge46 2.42, I75 2.46, I74 2.46, I73 2.46"}, "hirshfeld_charges_e": {"Ge46": -0.01, "Si72": 0.14}, "gap_eV": {"r²SCAN+rVV10": 1.49, "HSE06-D3(BJ)": 1.82}, "band_edges_from_the_vacuum_eV": {"r²SCAN+rVV10": {"highest_filled": -4.91, "lowest_empty": -3.42}, "HSE06-D3(BJ)": {"highest_filled": -5.1, "lowest_empty": -3.28}}, "dipole_e_Å": -0.15}, {"state": "the first arriving gas", "is": "a molecule of HF", "lengths_Å": {"F76–H77": 0.92}, "stiff_vibrations_per_cm": [4055], "bonded_neighbours_Å": {"F76": "H77 0.92", "H77": "F76 0.92"}, "hirshfeld_charges_e": {"F76": -0.22, "H77": 0.22}, "homo_lumo_gap_eV": {"r²SCAN+rVV10": 9.72, "HSE06-D3(BJ)": 10.73}}, {"state": "the second arriving gas", "is": "a molecule of H₂O", "lengths_Å": {"O78–H79": 0.96}, "stiff_vibrations_per_cm": [1629, 3778, 3882], "bonded_neighbours_Å": {"O78": "H79 0.96, H80 0.96", "H79": "O78 0.96"}, "hirshfeld_charges_e": {"O78": -0.31, "H79": 0.15}, "homo_lumo_gap_eV": {"r²SCAN+rVV10": 7.19, "HSE06-D3(BJ)": 7.95}}, {"state": "the adsorbed complex", "is": "a minimum off the path, the lowest that was found with the gas whole, which may lie at another site", "energy_eV": -0.85, "lengths_Å": {"O78–H77": 1.59, "F76–H77": 0.96, "O78–H79": 0.97, "H79–I74": 2.83, "H80–H69": 1.99}, "stiff_vibrations_per_cm": [1623, 3249, 3667, 3744], "bonded_neighbours_Å": {"H69": "Ge52 1.55", "I74": "Si72 2.48", "F76": "H77 0.96", "H77": "F76 0.96", "O78": "H80 0.97, H79 0.97", "H79": "O78 0.97", "H80": "O78 0.97"}, "hirshfeld_charges_e": {"H69": -0.08, "I74": 0.02, "F76": -0.24, "H77": 0.11, "O78": -0.22, "H79": 0.12, "H80": 0.14}, "gap_eV": {"r²SCAN+rVV10": 1.49, "HSE06-D3(BJ)": 1.82}, "dipole_e_Å": -0.21}, {"state": "the path's start", "is": "a minimum", "energy_eV": -0.61, "lengths_Å": {"Si72–F76": 2.78, "O78–H77": 1.5, "Ge46–H79": 5.93, "F76–H77": 0.98, "O78–H79": 0.97, "Si72–Ge46": 2.46}}, {"state": "intermediate 1", "is": "a minimum", "energy_eV": -0.21, "lengths_Å": {"Si72–F76": 1.67, "O78–H77": 1.0, "Ge46–H79": 4.7, "F76–H77": 2.23, "O78–H79": 1.0, "Si72–Ge46": 2.46}}, {"state": "the saddle", "is": "a saddle", "energy_eV": 0.83, "lengths_Å": {"Si72–F76": 1.63, "O78–H77": 1.02, "Ge46–H79": 2.26, "F76–H77": 2.6, "O78–H79": 1.03, "Si72–Ge46": 3.21}, "angles_deg": {"H77–F76–Si72": 121, "Ge46–Si72–F76": 71, "F76–H77–O78": 86, "H79–O78–H77": 106, "O78–H79–Ge46": 164, "Si72–Ge46–H79": 61}, "stiff_vibrations_per_cm": [1580, 1605, 2450, 2706, 3014], "bonded_neighbours_Å": {"Ge46": "Ge40 2.47, Ge39 2.48, Ge37 2.51", "Si72": "F76 1.63, I73 2.46, I75 2.50, I74 2.54", "F76": "Si72 1.63", "H77": "O78 1.02", "O78": "H80 1.01, H77 1.02, H79 1.03", "H79": "O78 1.03"}, "hirshfeld_charges_e": {"Ge46": -0.07, "Si72": 0.26, "F76": -0.18, "H77": 0.13, "O78": -0.08, "H79": 0.12}, "gap_eV": {"r²SCAN+rVV10": 0.77, "HSE06-D3(BJ)": 1.11}, "dipole_e_Å": 0.12}, {"state": "the path's end", "is": "a minimum", "energy_eV": -1.2, "lengths_Å": {"Si72–F76": 1.59, "O78–H77": 0.97, "Ge46–H79": 1.54, "F76–H77": 3.98, "O78–H79": 2.87, "Si72–Ge46": 4.8}, "stiff_vibrations_per_cm": [1623, 2088, 3697, 3795], "bonded_neighbours_Å": {"Ge46": "H79 1.54, Ge37 2.43, Ge39 2.44, Ge40 2.44", "Si72": "F76 1.59, I73 2.41, I75 2.42, I74 2.43", "F76": "Si72 1.59", "H77": "O78 0.97", "O78": "H80 0.96, H77 0.97", "H79": "Ge46 1.54"}, "hirshfeld_charges_e": {"Ge46": 0.05, "Si72": 0.29, "F76": -0.15, "H77": 0.11, "O78": -0.3, "H79": -0.07}, "gap_eV": {"r²SCAN+rVV10": 1.48, "HSE06-D3(BJ)": 1.81}, "dipole_e_Å": 0.18}, {"state": "the surface after the step", "is": "a minimum", "lengths_Å": {"Ge46–H79": 1.54}, "stiff_vibrations_per_cm": [2036], "bonded_neighbours_Å": {"Ge46": "H79 1.54, Ge39 2.44, Ge40 2.44, Ge37 2.44", "H79": "Ge46 1.54"}, "hirshfeld_charges_e": {"Ge46": 0.05, "H79": -0.06}, "gap_eV": {"r²SCAN+rVV10": 1.49, "HSE06-D3(BJ)": 1.82}, "band_edges_from_the_vacuum_eV": {"r²SCAN+rVV10": {"highest_filled": -4.69, "lowest_empty": -3.2}, "HSE06-D3(BJ)": {"highest_filled": -4.87, "lowest_empty": -3.05}}, "dipole_e_Å": 0.0}, {"state": "the first leaving gas", "is": "a molecule of H₂O", "lengths_Å": {"O78–H77": 0.96}, "stiff_vibrations_per_cm": [1635, 3781, 3884], "bonded_neighbours_Å": {"H77": "O78 0.96", "O78": "H80 0.96, H77 0.96"}, "hirshfeld_charges_e": {"H77": 0.15, "O78": -0.31}, "homo_lumo_gap_eV": {"r²SCAN+rVV10": 7.2, "HSE06-D3(BJ)": 7.96}}, {"state": "the second leaving gas", "is": "a molecule of SiI₃F", "lengths_Å": {"Si72–F76": 1.59}, "bonded_neighbours_Å": {"Si72": "F76 1.59, I74 2.42, I73 2.42, I75 2.42", "F76": "Si72 1.59"}, "hirshfeld_charges_e": {"Si72": 0.29, "F76": -0.19}, "homo_lumo_gap_eV": {"r²SCAN+rVV10": 4.14, "HSE06-D3(BJ)": 4.77}}]}, "structures": {"about": "Positions in Å of the reacting groups and the atoms that hold them, with the vacuum along +z. The minima and saddles are r²SCAN+rVV10's. The slab is periodic in its plane, so two bonded atoms may be printed a cell apart.", "the path's start": "Ge37 2.00 8.08 14.16; Ge39 4.00 4.62 14.15; Ge40 6.01 8.08 14.16; Ge46 4.00 6.92 15.02; Si72 4.02 6.82 17.48; I73 6.04 7.76 18.54; I74 2.02 7.81 18.57; I75 3.99 4.48 18.28; F76 4.03 9.48 16.65; H77 4.01 10.28 17.23; O78 3.95 11.54 18.02; H79 4.02 12.33 17.45; H80 3.09 11.61 18.45", "the saddle": "Ge37 2.09 8.02 14.14; Ge39 3.99 4.67 14.19; Ge40 5.97 8.00 14.09; Ge46 4.06 6.92 15.23; Si72 5.18 6.42 18.20; I73 7.12 5.09 18.93; I74 4.37 7.89 20.11; I75 3.38 4.68 18.24; F76 6.04 7.61 17.50; H77 4.94 9.88 16.88; O78 4.07 9.48 17.24; H79 3.95 8.59 16.74; H80 4.21 9.22 18.20", "the path's end": "Ge37 2.00 8.10 14.04; Ge39 3.99 4.63 14.08; Ge40 5.99 8.07 14.10; Ge46 3.97 6.93 14.86; Si72 6.04 5.27 18.87; I73 8.01 3.88 19.05; I74 6.10 7.14 20.42; I75 4.00 4.00 19.08; F76 6.04 5.93 17.42; H77 4.71 9.68 17.45; O78 3.98 9.33 17.98; H79 3.89 6.94 16.40; H80 4.40 8.67 18.55"}, "notes_on_the_results": {"doubts": ["F76–H77 parted between the path's start and intermediate 1, where no saddle was located, so the saddles given are those of other parts of the step.", "Intermediate 1 lies 0.40 eV above the path's start. No path up to it was converged, so a higher saddle may lie there."]}, "run_times": ["relaxations with the learned potential PET-MAD and D3(BJ) (75 atoms): 39 s on 8 vCPUs (AMD EPYC).", "search for the step's paths with the learned potential PET-MAD and D3(BJ) (80 atoms): 3,070 s on 16 vCPUs (AMD EPYC).", "starts for a second search with the learned potential PET-MAD and D3(BJ) (80 atoms): 281 s on 8 vCPUs (AMD EPYC).", "searches for saddles and their ends with a learned potential, and not DFT (80 atoms): 286 s on one shared H100.", "single points on a second search's paths with the learned potential PET-MAD and D3(BJ) (80 atoms): 35 s on 4 vCPUs (Intel Xeon).", "search for the lowest product with the learned potential PET-MAD and D3(BJ), 2 runs (77 to 80 atoms): 116 to 123 s each on 16 vCPUs (AMD EPYC).", "first guesses at the step's saddles with the learned potential PET-MAD and D3(BJ) (77 atoms): 203 s on 16 vCPUs (AMD EPYC).", "relaxations with a learned potential, and not DFT (72 atoms): 15 s on one shared H100.", "checks of the proposed structures with the learned potential PET-MAD and D3(BJ) (77 atoms): 24 s on 8 vCPUs (Intel Xeon).", "single points of a molecule or a capped cluster in HSE06-D3(BJ), ωB97M-V, r²SCAN+rVV10, in a triple-zeta basis, in PySCF, 4 runs (17 to 22 atoms): 234 to 424 s each on 16 vCPUs (AMD EPYC).", "single points of a molecule or a capped cluster in HSE06-D3(BJ), ωB97M-V, r²SCAN+rVV10, in a triple-zeta basis, in PySCF, 5 runs (2 to 14 atoms): 10 to 104 s each on 8 vCPUs (AMD EPYC, Intel Xeon)."]}